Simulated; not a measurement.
{"formula": "C15H17FN2O2", "space_group": "P-1", "property": "spin–orbit splittings at the band edges", "method": {"name": "r²SCAN with spin–orbit coupling", "program": "dft", "known_error": "In our tests on 11 semiconductors with no atom heavier than tellurium, r²SCAN's split-off energies were typically 5% under the measured ones (in Carrier and Wei, arXiv:cond-mat/0403409), while its gaps are usually too narrow, and its spin splittings have had only one test against measurement (Sakano et al., arXiv:1205.3005)."}, "notes": ["The bands, and so the gap, were made self-consistent with spin–orbit coupling, with no atom moved.", "The crystal has an inversion, which with time reversal keeps every level twofold, so no band's spins are split.", "Coordinates of k are in the reciprocal axes of the conventional cell.", "The remaining notes are on the crystal's structure and ground state.", "In a crystal of molecules, the gap in r²SCAN+rVV10 was typically 35 to 45% narrower than by G₀W₀ in our tests."], "values": {"r²SCAN_gap_without_the_coupling_eV": 3.3, "r²SCAN_gap_with_the_coupling_eV": 3.3, "valence_top_at": "near k = (0.25, −0.04, 0.17)", "conduction_bottom_at": "near k = (−0.42, 0.46, 0.08)", "valence_spin_splitting_meV": 0, "valence_spin_splitting_coefficient_α_eV_Å": 0, "conduction_spin_splitting_meV": 0, "conduction_spin_splitting_coefficient_α_eV_Å": 0}, "structure": {"cell": {"a": 9.324, "b": 9.333, "c": 9.453, "alpha": 112.16, "beta": 92.31, "gamma": 117.78}, "sites": [["C", "2i", 0.0132, 0.1465, 0.4316], ["C", "2i", 0.0093, 0.7965, 0.9791], ["C", "2i", 0.0413, 0.6946, 0.3262], ["C", "2i", 0.0706, 0.2757, 0.5929], ["C", "2i", 0.1576, 0.9482, 0.6462], ["C", "2i", 0.172, 0.3383, 0.1121], ["C", "2i", 0.1583, 0.1436, 0.3878], ["C", "2i", 0.1666, 0.0316, 0.2369], ["C", "2i", 0.209, 0.7875, 0.4033], ["C", "2i", 0.2658, 0.9132, 0.5633], ["C", "2i", 0.2944, 0.2665, 0.5214], ["C", "2i", 0.3118, 0.7022, 0.7676], ["C", "2i", 0.3717, 0.6261, 0.8521], ["C", "2i", 0.4754, 0.7513, 0.0188], ["C", "2i", 0.4709, 0.3127, 0.5501], ["H", "2i", 0.0744, 0.7299, 0.9938], ["H", "2i", 0.0765, 0.8812, 0.922], ["H", "2i", 0.1777, 0.4236, 0.2318], ["H", "2i", 0.2039, 0.05, 0.768], ["H", "2i", 0.2389, 0.2711, 0.1216], ["H", "2i", 0.2362, 0.4237, 0.055], ["H", "2i", 0.2253, 0.7374, 0.8239], ["H", "2i", 0.25, 0.6117, 0.6425], ["H", "2i", 0.2942, 0.7638, 0.337], ["H", "2i", 0.3984, 0.9861, 0.6223], ["H", "2i", 0.402, 0.7984, 0.0892], ["H", "2i", 0.4205, 0.8279, 0.7809], ["H", "2i", 0.4167, 0.1286, 0.9789], ["H", "2i", 0.4435, 0.5549, 0.445], ["H", "2i", 0.4832, 0.2109, 0.4561], ["H", "2i", 0.5179, 0.6858, 0.0693], ["H", "2i", 0.51, 0.3222, 0.6653], ["O", "2i", 0.0129, 0.9124, 0.1341], ["O", "2i", 0.2939, 0.0395, 0.2012], ["N", "2i", 0.2412, 0.3476, 0.6415], ["N", "2i", 0.3451, 0.4645, 0.7966], ["F", "2i", 0.0125, 0.4226, 0.8295]], "relaxed_in": "r²SCAN+rVV10", "starting_structure": "a measured one from the Crystallography Open Database"}, "ground_state": {"method": "r²SCAN+rVV10", "program": "dft", "energy_above_hull_meV_per_atom": 220, "magnetic_order": "none"}, "notes_on_the_results": {"notes": ["Without the coupling, neither edge is a threefold level that lies clear of the other bands, so no split-off energy is given.", "The remaining notes are on the crystal's structure and ground state.", "Its volume ends 9% smaller than in the measured structure from which it began. The calculation leaves out thermal and zero-point expansion."]}, "run_times": {"this_property": ["r²SCAN single point, 2 runs (74 atoms): 14 s (3×3×3 k-mesh) and 52 s (4×4×4 k-mesh) on 16 vCPUs (Intel Xeon).", "r²SCAN single point with band energies, 2 runs (74 atoms, 3×3×3 k-mesh): 34 s (bands at 47 k-points) and 44 s (bands at 96 k-points) on 16 vCPUs (Intel Xeon).", "r²SCAN+SOC single point with band energies (74 atoms, 3×3×3 k-mesh, with a search for the band edges over many further k-points): 66 s on 16 vCPUs (Intel Xeon).", "Together these used 56 vCPU-minutes."]}}